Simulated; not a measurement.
{"formula": "Ca2CoPt3Ge4", "space_group": "P-4m2", "property": "electric field gradients and quadrupole couplings", "method": {"name": "r²SCAN", "program": "dft", "known_error": "These runs use the DFT code's usual PAW data, as the ground state did."}, "notes": ["The gradients are for atoms at rest. Vzz is the tensor's principal value of largest size. A coupling is the size of eQVzz/h, for the isotope's tabulated quadrupole moment Q (Stone, IAEA, INDC(NDS)-0833, 2021). A site's number counts its element's sites in the structure's order.", "Spin–orbit coupling is left out, which can move the gradients at and beside Pt. In our tests it moved some heavy elements' by next to nothing, and Bi's in Bi₂Se₃ by over half.", "The remaining notes are on the crystal's structure and ground state.", "r²SCAN puts the magnetic metals Cr, Fe and Co too low in energy beside many of their compounds, so one that has been made can seem unstable, most of all where that element is among its competing phases.", "r²SCAN can give a metal moments that are too large, or that the real one lacks, and can choose the wrong order."], "caution": "Some of these results are doubtful; see the notes after them.", "structure": {"cell": {"a": 4.223, "c": 10.233}, "sites": [["Ca", "2g", 0, 0.5, 0.2451], ["Co", "1a", 0, 0, 0], ["Pt", "1b", 0.5, 0.5, 0], ["Pt", "2g", 0, 0.5, 0.6321], ["Ge", "1c", 0.5, 0.5, 0.5], ["Ge", "1d", 0, 0, 0.5], ["Ge", "2g", 0, 0.5, 0.8759]], "relaxed_in": "r²SCAN", "starting_structure": "a calculated one from the Alexandria database"}, "values": {"sites": {"Ca": {"Vzz_1e21_V_per_m2": 0.86, "asymmetry": 0.01, "isotope": "43Ca", "quadrupole_coupling_size_MHz": 0.849, "highest_NQR_line_MHz": 0.182}, "Co": {"Vzz_1e21_V_per_m2": -2.34, "asymmetry": 0.06, "isotope": "59Co", "quadrupole_coupling_size_MHz": 23.7, "highest_NQR_line_MHz": 5.08}, "Pt1": {"Vzz_1e21_V_per_m2": 11.6, "asymmetry": 0.01, "Vzz_axis": "along c"}, "Pt2": {"Vzz_1e21_V_per_m2": -7.48, "asymmetry": 0.06, "Vzz_axis": "along c (towards a neighbouring Ge)"}, "Ge1": {"Vzz_1e21_V_per_m2": -7.57, "asymmetry": 0.0, "isotope": "73Ge", "quadrupole_coupling_size_MHz": 35.9, "highest_NQR_line_MHz": 5.98}, "Ge2": {"Vzz_1e21_V_per_m2": -8.18, "asymmetry": 0.0, "isotope": "73Ge", "quadrupole_coupling_size_MHz": 38.8, "highest_NQR_line_MHz": 6.46}, "Ge3": {"Vzz_1e21_V_per_m2": -0.58, "asymmetry": 0.7, "isotope": "73Ge", "quadrupole_coupling_size_MHz": 2.75, "highest_NQR_line_MHz": 0.439}}}, "ground_state": {"method": "r²SCAN", "program": "dft", "energy_above_hull_meV_per_atom": 13, "magnetic_order": "antiferromagnetic"}, "notes_on_the_results": {"notes": ["By Löwdin's projections in the DFT code, Pt1's d orbitals hold 9.00 electrons, and dxy + dx²−y² − (dxz + dyz)/2 − dz² is −0.11, with z along the axis of Vzz; Pt2's d orbitals hold 8.99 electrons, and dxy + dx²−y² − (dxz + dyz)/2 − dz² is −0.06, with z along the axis of Vzz. These counts move charge from anions to cations, so they compare only between sites with like neighbours, and to about 0.03 electron. A positive imbalance makes Vzz more positive, but uneven p orbitals, which aren't counted, often outweigh it.", "The gradient at Pt1 and Pt2 is what is left of large parts that cancel.", "At Ca, Co, Ge1, Ge2 and Ge3, a coarser mesh of k-points may change the gradient by up to a quarter, or by 0.04 × 10²¹ V/m² where it is small.", "We haven't compared a gradient at Pt1 and Pt2 with measurement, so the known error doesn't cover it.", "The gradients are those of the magnetic state, whose order, uneven filling of the orbitals or slight distortion can give a site a gradient or an asymmetry that the structure's symmetry forbids. Where it makes a site's atoms differ, the largest is given. Vzz runs from −0.58 to −0.53 at Ge3. An NQR line leaves out the hyperfine field of that order, which would split it."]}, "run_times": {"this_property": ["r²SCAN single point with electric field gradients (40 atoms, 144 k-points, spin-polarised): 7.7 min on 16 vCPUs (Intel Xeon).", "r²SCAN single point with electric field gradients on a coarser k-mesh as a check (40 atoms, 81 k-points, spin-polarised): 2.3 min on 16 vCPUs (Intel Xeon).", "r²SCAN single point (40 atoms, 144 k-points, spin-polarised): 5.8 min on 16 vCPUs (AMD EPYC).", "Together these used 4.2 vCPU-hours."]}}